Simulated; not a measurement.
{"formula": "Y3ScAg2", "space_group": "P4/mmm", "property": "plasma frequency and Fermi velocity", "method": {"name": "r²SCAN", "program": "The DFT code and BoltzTraP2 26.3.1", "known_error": "In our tests on 28 metals, its plasma frequencies missed the measured ones by 13% in the median and were mostly too high, most of all in the magnets Fe and FeSn, at 1.7 and 2.6 times the measured."}, "notes": ["BoltzTraP2 interpolated the bands from 480 irreducible k-points. The sums over the Fermi surface are at 300 K, without spin–orbit coupling. The plasma frequency is Drude's, unscreened. All electrons are taken to have one mean free path λ, which isn't calculated. Correlations that make electrons heavier are left out.", "These are the figures of the magnetic order that is given, and can change much with that order.", "The remaining notes are on the crystal's structure and ground state.", "r²SCAN can give a metal moments that are too large, or that the real one lacks, and can choose the wrong order."], "structure": {"cell": {"a": 3.59, "c": 12.049}, "sites": [["Y", "1a", 0, 0, 0], ["Y", "2g", 0, 0, 0.3041], ["Sc", "1d", 0.5, 0.5, 0.5], ["Ag", "2h", 0.5, 0.5, 0.1554]], "relaxed_in": "r²SCAN", "starting_structure": "a calculated one from the Alexandria database"}, "values": {"plasma_frequency_eV": 2.98, "rms_fermi_velocity_1e5_m_per_s": 3.38, "resistivity_times_mean_free_path_1e-16_ohm_m2": 21.0, "lowest_plasma_frequency_eV": 1.33, "highest_plasma_frequency_eV": 3.53, "resistivity_times_mean_free_path_along_best_axis_1e-16_ohm_m2": 15.2, "resistivity_times_mean_free_path_along_worst_axis_1e-16_ohm_m2": 86.8}, "ground_state": {"method": "r²SCAN", "program": "dft", "energy_above_hull_meV_per_atom": 35, "magnetic_order": "antiferromagnetic"}, "notes_on_the_results": {"notes": ["The plasma frequency is 3.53 eV in the ab plane and 1.33 along c, with a root mean square of 2.98. On their own k-mesh, these sums have 0.77 states per eV and atom at the Fermi level.", "The resistivity times λ is 15.2 × 10⁻¹⁶ Ω m² in the ab plane and 86.8 along c, with a harmonic mean of 21.0."]}, "run_times": {"this_property": ["r²SCAN single point with band energies, 7 runs (12 atoms, 288 k-points, spin-polarised): from 33 s (bands at 42 k-points) to 72 s (bands at 480 k-points) on 16 vCPUs (AMD EPYC), summing to 6.4 min.", "BoltzTraP2, band interpolation and Boltzmann transport, 4 runs (12 atoms, 20 bands): from 5 s (84 irreducible k-points) to 9 s (480 irreducible k-points) on 4 vCPUs (AMD EPYC), summing to 27 s.", "Together these used 1.7 vCPU-hours."]}}